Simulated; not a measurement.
{"formula": "Mg2CrTiN4", "space_group": "P2/m", "property": "orbital make-up of the electronic states", "method": {"name": "r²SCAN, with Löwdin's projections of the states", "program": "our DFT code", "known_error": "In our tests on 61 crystals, our DFT code and VASP agreed within 0.05 eV on a centre and 1 point on a share nine times in ten, but another choice of orbitals often changes a share by 10 to 60% of itself, and typically moves a centre by 0.1 eV, or by 0.3 for an early metal's d and 0.7 for a metal's p."}, "notes": ["Our DFT code projects the states on free atoms' orbitals, made orthogonal by Löwdin's method, and our own script averages over energy, so counts and shares are approximate.", "A shell's centre is the mean energy of the middle 80% of its filled states, over all its element's atoms, and its marks are the means around their 10% and 90% points. Its count includes its share of the bonds, so a formally empty shell has one too.", "What a shell has below the lowest energy that is counted, as in the 2s bands of N, O and F, is left out, so its count can be short.", "Energies are from the Fermi level, and states are counted down to −12 eV. A shell may have gaps between its marks, so its centre is a mean and needn't be a level. Weight in a distant band can pull a mark far out, and the centre too.", "Densities of states are of both spins, and are converged to about 5%, except beside narrow peaks and in dips. Those at the Fermi level are averaged over about 0.1 eV, so beside a steep edge they take in its tail.", "The rest of the states lies in shells that aren't named, such as most elements' outer s, or in no orbital, as between the atoms. Most metals' empty p shells aren't projected on, so their neighbours' counts and shares take in part of that weight.", "The remaining notes are on the crystal's structure and ground state.", "r²SCAN can give a metal moments that are too large, or that the real one lacks, and can choose the wrong order."], "caution": "The crystal's structure or ground state is in some doubt; see the notes after the results.", "structure": {"cell": {"a": 5.102, "b": 2.987, "c": 5.253, "beta": 108.97}, "sites": [["Mg", "1a", 0, 0, 0], ["Mg", "1e", 0.5, 0.5, 0], ["Cr", "1f", 0, 0.5, 0.5], ["Ti", "1g", 0.5, 0, 0.5], ["N", "2m", 0.2395, 0, 0.7267], ["N", "2n", 0.2547, 0.5, 0.2696]], "relaxed_in": "r²SCAN", "starting_structure": "a calculated one from the Alexandria database"}, "values": {"filled_shells": {"Cr 3d": {"electrons_per_atom": 4.3, "centre_eV": -2.7, "lower_mark_eV": -5.3, "upper_mark_eV": -0.4}, "Ti 3d": {"electrons_per_atom": 2.2, "centre_eV": -3.62, "lower_mark_eV": -5.6, "upper_mark_eV": -1.6}, "N 2p": {"electrons_per_atom": 4.5, "centre_eV": -3.22, "lower_mark_eV": -5.4, "upper_mark_eV": -1.2}}, "states_at_the_fermi_level_per_eV_per_atom": 0.16, "mean_states_per_eV_per_atom_in_ranges_from_the_fermi_level": {"−1.5 to 0 eV": 0.37, "−0.3 to 0 eV": 0.29, "0 to 0.3 eV": 0.22, "0 to 1.5 eV": 0.11}, "shares_at_the_fermi_level_percent": {"N 2p": 49, "Cr 3d": 42, "Ti 3d": 4, "the rest": 4}, "states_at_the_fermi_level_per_eV_per_atom_of_its_element": {"Cr 3d": 0.54, "Ti 3d": 0.057, "N 2p": 0.16}}, "ground_state": {"method": "r²SCAN", "program": "our DFT code", "energy_above_hull_meV_per_atom": 24, "magnetic_order": "ferromagnetic", "kind_of_order_is_decided_in_this_method": false}, "notes_on_the_results": {"notes": ["Within 1.5 eV of the Fermi level the density of states, per eV and atom and averaged over about 0.1 eV, is highest (0.57) at the lower end of that range. Within 1.5 eV of the Fermi level it is lowest (0.010) at +0.85 eV.", "The remaining notes are on the crystal's structure and ground state.", "The magnetic order is undecided, since the lowest states are too close to rank with confidence.", "Without a U, r²SCAN may turn an insulating nitride with moments into a metal: in our tests HSE06 opened a gap of over 0.3 eV in 12 of 40 such metals."]}, "run_times": {"this_property": ["Our DFT code, r²SCAN single point with density of states (8 atoms, 672 k-points, 4,004-point k-mesh for the density of states, spin-polarised): 31 s on 16 vCPUs (AMD EPYC)."]}}